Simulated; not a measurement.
{"formula": "C14H19NO", "space_group": "P2_1", "property": "spin–orbit splittings at the band edges", "method": {"name": "r²SCAN with spin–orbit coupling", "program": "dft", "known_error": "In our tests on 11 semiconductors with no atom heavier than tellurium, r²SCAN's split-off energies were typically 5% under the measured ones (in Carrier and Wei, arXiv:cond-mat/0403409), while its gaps are usually too narrow, and its spin splittings have had only one test against measurement (Sakano et al., arXiv:1205.3005)."}, "notes": ["The bands, and so the gap, were made self-consistent with spin–orbit coupling, with no atom moved.", "Coordinates of k are in the reciprocal axes of the conventional cell.", "The remaining notes are on the crystal's structure and ground state.", "In a crystal of molecules, the gap in r²SCAN+rVV10 was typically 35 to 45% narrower than by G₀W₀ in our tests."], "values": {"r²SCAN_gap_without_the_coupling_eV": 3.98, "r²SCAN_gap_with_the_coupling_eV": 3.98, "valence_top_at": "zone-boundary point k = (0.5, 0, 0)", "conduction_bottom_at": "zone-boundary point k = (0.5, 0, −0.5)", "valence_spin_splitting_meV": 0, "valence_spin_splitting_coefficient_α_eV_Å": "under 0.05", "conduction_spin_splitting_meV": 0, "conduction_spin_splitting_coefficient_α_eV_Å": "under 0.05"}, "structure": {"cell": {"a": 4.914, "b": 11.476, "c": 10.573, "beta": 102.87}, "sites": [["C", "2a", -0.0061, -0.002, 0.1972], ["C", "2a", 0.0257, 0.6139, 0.2515], ["C", "2a", 0.0552, 0.5856, 0.7176], ["C", "2a", 0.119, 0.5902, 0.0239], ["C", "2a", 0.1122, 0.0833, 0.4072], ["C", "2a", 0.1778, 0.4889, 0.9389], ["C", "2a", 0.2118, 0.7542, 0.8709], ["C", "2a", 0.1972, 0.5598, 0.1666], ["C", "2a", 0.2768, 0.6776, 0.7611], ["C", "2a", 0.282, 0.7016, 0.0066], ["C", "2a", 0.3196, 0.7557, 0.6507], ["C", "2a", 0.3202, 0, 0.4425], ["C", "2a", 0.3611, 0.9198, 0.35], ["C", "2a", 0.409, 0.3316, 0.6218], ["H", "2a", 0.0094, 0.2794, 0.1554], ["H", "2a", -0.0095, 0.7064, 0.2287], ["H", "2a", 0.1048, 0.1106, 1.0012], ["H", "2a", 0.0825, 0.1474, 0.4779], ["H", "2a", 0.1395, 0.8128, 0.6171], ["H", "2a", 0.1263, 0.6023, 0.3534], ["H", "2a", 0.1265, 0.4063, 0.9793], ["H", "2a", 0.1788, 0.0711, 0.768], ["H", "2a", 0.2494, 0.7678, 0.0763], ["H", "2a", 0.3323, 0.8349, 0.874], ["H", "2a", 0.2568, 0.3494, 0.6805], ["H", "2a", 0.3014, 0.334, 0.5199], ["H", "2a", 0.3542, 0.7053, 0.5682], ["H", "2a", 0.4011, 0.4867, 0.9395], ["H", "2a", 0.4752, 0.6322, 0.8001], ["H", "2a", 0.4478, 0.9974, 0.5405], ["H", "2a", 0.4996, 0.8121, 0.6843], ["H", "2a", 0.505, 0.6798, 0.0321], ["H", "2a", 0.4893, 0.2437, 0.6461], ["O", "2a", 0.3947, 0.4962, 0.21], ["N", "2a", 0.1974, 0.9189, 0.2302]], "relaxed_in": "r²SCAN+rVV10", "starting_structure": "a measured one from the Crystallography Open Database"}, "ground_state": {"method": "r²SCAN+rVV10", "program": "dft", "energy_above_hull_meV_per_atom": 115, "magnetic_order": "none"}, "notes_on_the_results": {"notes": ["Without the coupling, neither edge is a threefold level that lies clear of the other bands, so no split-off energy is given.", "Spins at the valence edge: the band's two branches lie within 1 meV of each other. Near the zone-boundary point k = (0.5, 0, 0) they have no splitting that is linear in k, or one with a coefficient under 0.05 eV Å.", "Spins at the conduction edge: the band's two branches lie within 1 meV of each other. Near the zone-boundary point k = (0.5, 0, −0.5) they have no splitting that is linear in k, or one with a coefficient under 0.05 eV Å.", "The remaining notes are on the crystal's structure and ground state.", "Its volume ends 5% smaller than in the measured structure from which it began. The calculation leaves out thermal and zero-point expansion."]}, "run_times": {"this_property": ["r²SCAN single point, 2 runs (70 atoms): 17 s (20 k-points) and 30 s (72 k-points) on 16 vCPUs (Intel Xeon).", "r²SCAN single point with band energies, 2 runs (70 atoms, 20 k-points): 9 s (bands at 11 k-points) and 17 s (bands at 57 k-points) on 16 vCPUs (AMD EPYC).", "r²SCAN+SOC single point with band energies (70 atoms, 20 k-points, with a search for the band edges over many further k-points): 84 s on 16 vCPUs (AMD EPYC).", "Together these used 42 vCPU-minutes."]}}